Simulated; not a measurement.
{"formula": "Y3Ir2Cu", "space_group": "Pnma", "property": "plasma frequency and Fermi velocity", "method": {"name": "r²SCAN", "program": "The DFT code and BoltzTraP2 26.3.1", "known_error": "In our tests on 28 metals, its plasma frequencies missed the measured ones by 13% in the median and were mostly too high, most of all in the magnets Fe and FeSn, at 1.7 and 2.6 times the measured."}, "notes": ["BoltzTraP2 interpolated the bands from 520 irreducible k-points. The sums over the Fermi surface are at 300 K, without spin–orbit coupling. The plasma frequency is Drude's, unscreened. All electrons are taken to have one mean free path λ, which isn't calculated. Correlations that make electrons heavier are left out."], "values": {"plasma_frequency_eV": 2.28, "rms_fermi_velocity_1e5_m_per_s": 2.93, "resistivity_times_mean_free_path_1e-16_ohm_m2": 30.1, "lowest_plasma_frequency_eV": 1.61, "highest_plasma_frequency_eV": 2.82, "resistivity_times_mean_free_path_along_best_axis_1e-16_ohm_m2": 19.1, "resistivity_times_mean_free_path_along_worst_axis_1e-16_ohm_m2": 61.2}, "structure": {"cell": {"a": 11.281, "b": 4.13, "c": 11.096}, "sites": [["Y", "4c", 0.0496, 0.25, 0.1222], ["Y", "4c", 0.2046, 0.25, 0.8141], ["Y", "4c", 0.3811, 0.25, 0.0652], ["Ir", "4c", 0.3143, 0.25, 0.501], ["Ir", "4c", 0.483, 0.25, 0.811], ["Cu", "4c", 0.129, 0.25, 0.3745]], "relaxed_in": "r²SCAN", "starting_structure": "a calculated one from the Alexandria database"}, "ground_state": {"method": "r²SCAN", "program": "dft", "energy_above_hull_meV_per_atom": 25, "magnetic_order": "none"}, "notes_on_the_results": {"notes": ["The plasma frequency is 2.82 eV along b, 2.24 along c and 1.61 along a, with a root mean square of 2.28. On their own k-mesh, these sums have 0.50 states per eV and atom at the Fermi level.", "The resistivity times λ is 19.1 × 10⁻¹⁶ Ω m² along b, 32.5 along c and 61.2 along a, with a harmonic mean of 30.1."]}, "run_times": {"this_property": ["r²SCAN single point with band energies, 7 runs (24 atoms, 90 k-points): from 38 s (bands at 36 k-points) to 1.9 min (bands at 320 k-points) on 16 vCPUs (Intel Xeon), summing to 9.4 min.", "BoltzTraP2, band interpolation and Boltzmann transport, 4 runs (24 atoms, 12 bands): from 2 s (81 irreducible k-points) to 3 s (520 irreducible k-points) on 4 vCPUs, summing to 10 s.", "Together these used 2.5 vCPU-hours."]}}